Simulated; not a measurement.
{"formula": "ZrPd3In2", "space_group": "P4/mmm", "property": "optical response and colour of a metal", "method": {"name": "r²SCAN", "program": "dft", "known_error": "In our tests on 21 metals, its reflectance near 633 nm missed the measured one by 4 percentage points in the median, but by 19 to 28 in copper, TiN and AuAl₂, and in an earlier test by 38 in VN."}, "notes": ["The spectrum is that of independent particles, without local fields or spin–orbit coupling. The free electrons' damping isn't calculated, but taken as 0.1 eV. The transitions between bands are smeared by 0.1 eV, and their lifetimes, which would smooth peaks and dips, are left out.", "A reflectance is a flat surface's at normal incidence, and the colour is that of its mirror reflection in daylight. They and ε are means over polarisations. The film is free-standing and has that mean ε, and the sunlight is AM1.5G. The sphere is far smaller than the wavelength, and a value for a range is a mean over photon energy.", "The lowest plasmon is taken as the first energy at which ε₁ rises through zero with an ε₂ under 2, or under 5 if that zero is sharp. The strongest peak of energy loss can lie far higher. Over 8 eV ε₁ often grazes zero, so the plasmon can be many eV wide, and another zero could have counted. Its energy hasn't been tested against measurement."], "caution": "The crystal's structure or ground state is in some doubt; see the notes after the results.", "values": {"unscreened_plasma_energy_of_free_electrons_eV": 4.66, "least_unscreened_plasma_energy_over_polarisations_eV": 2.72, "polarisation_of_plasmon_and_onset": "across c", "lowest_plasmon_eV": 12.21, "interband_onset_eV": null, "reflectance_percent": {"450 nm": 42, "550 nm": 53, "633 nm": 62, "650 nm": 63}, "permittivity_at_633_nm": {"ε1": -11, "ε2": 15}, "interband_ε2": {"0.5 eV": 36, "0.75 eV": 25, "1 eV": 28, "1.25 eV": 33, "1.5 eV": 31, "2 eV": 13, "3 eV": 11, "5 eV": 12}, "plasmonic_quality_−ε1/ε2_at_633_nm": 0.72, "colour_CIELAB": {"L*": 79, "a*": 4, "b*": 11, "C*": 12}, "sunlight_absorbed_by_an_opaque_piece_percent": 41, "daylight_through_a_10_nm_film_percent": 37, "width_of_hyperbolic_range_eV": 0.0, "absorption_of_a_small_sphere_in_water_um2_per_um3": {"400 to 700 nm": 20, "700 to 1350 nm": 5.5}, "mean_interband_ε2_from_800_to_2500_nm": 29}, "structure": {"cell": {"a": 3.396, "c": 9.399}, "sites": [["Zr", "1a", 0, 0, 0], ["Pd", "1d", 0.5, 0.5, 0.5], ["Pd", "2h", 0.5, 0.5, 0.1564], ["In", "2g", 0, 0, 0.3346]], "relaxed_in": "r²SCAN", "starting_structure": "a calculated one from the Alexandria database"}, "ground_state": {"method": "r²SCAN", "program": "dft", "energy_above_hull_meV_per_atom": 80, "magnetic_order": "none"}, "notes_on_the_results": {"notes": ["The free electrons' plasma energy is 4.66 eV (5.4 across c and 2.7 along c). The plasmon is given for light polarised across c, where the crystal conducts best. That polarisation's ε₁ first rises through zero at 2.22 eV, but with an ε₂ of 11 that is too damped to count as a plasmon. The lowest zero that is sharp, or has little loss, is the plasmon at 12.21 eV.", "Up to 8 eV, the mean ε₂ of the transitions between bands has local peaks of 34 at 1.2 eV and 12 at 5.0 eV. For light polarised across c, the ε₂ of the transitions between bands is already over 1 at 0.3 eV, the lowest energy that is looked at, so no onset is given. A clear window, in which it stays under 1 just above the plasmon, is looked for only where the plasmon lies under 5 eV.", "At 633 nm, by axis, ε is −2.4 + 14i across c and −27 + 17i along c. Depending on the polarisation, it reflects 52% across c and 83% along c, a contrast of 32 points by the unrounded values.", "The absorption of a small sphere of it in water has no strong, clear peak between 0.5 and 5 eV, but rises to 40 μm² per μm³ by 5 eV. The sphere's plasmon needs ε₁ near −3.5 and a small ε₂.", "From 0.47 eV to 1.52 eV, ε₁ is negative for one polarisation and positive for another, and that is the widest of several such stretches. But to count as hyperbolic it has to be larger in size than ε₂ in both, and no such range is 0.05 eV wide. Within that stretch it comes nearest at 0.92 eV, where ε is −19 + 19i across c and 36 + 40i along c.", "The remaining notes are on the crystal's structure and ground state.", "Another structure of this formula, one from Alexandria in space group P-3m1, lies 58 meV per atom below the crystal."]}, "run_times": {"this_property": ["r²SCAN single point with independent-particle optics (6 atoms, 588 k-points, 147-point k-mesh for the optics, 100 bands, k·p interpolation between the k-points): 43 s on 4 vCPUs (Intel Xeon)."]}}